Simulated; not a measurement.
{"formula": "La3Ir2Ga9", "space_group": "Immm", "property": "electric field gradients and quadrupole couplings", "method": {"name": "r²SCAN", "program": "dft", "known_error": "These runs use's own PAW data, which differ from the ground state's."}, "notes": ["The gradients are for atoms at rest. Vzz is the tensor's principal value of largest size. A coupling is the size of eQVzz/h, for the isotope's tabulated quadrupole moment Q (Stone, IAEA, INDC(NDS)-0833, 2021). A site's number counts its element's sites in the structure's order.", "Spin–orbit coupling is left out, which can move the gradients at and beside Ir. In our tests it moved some heavy elements' by next to nothing, and Bi's in Bi₂Se₃ by over half."], "caution": "Some of these results are doubtful; see the notes after them.", "structure": {"cell": {"a": 4.339, "b": 9.845, "c": 12.707}, "sites": [["La", "2a", 0, 0, 0], ["La", "4i", 0, 0, 0.3135], ["Ir", "4h", 0, 0.2118, 0.5], ["Ga", "2d", 0.5, 0, 0.5], ["Ga", "8l", 0, 0.28, 0.1268], ["Ga", "8l", 0, 0.3644, 0.3369]], "relaxed_in": "r²SCAN", "starting_structure": "a guess, made by putting other elements into a known structure and scaling its cell"}, "values": {"sites": {"La1": {"Vzz_1e21_V_per_m2": -3.74, "asymmetry": 0.91, "isotope": "139La", "quadrupole_coupling_size_MHz": 18.6, "highest_NQR_line_MHz": 3.64}, "La2": {"Vzz_1e21_V_per_m2": 6.28, "asymmetry": 0.93, "isotope": "139La", "quadrupole_coupling_size_MHz": 31.3, "highest_NQR_line_MHz": 6.08}, "Ir": {"Vzz_1e21_V_per_m2": -9.46, "asymmetry": 0.38, "Vzz_axis": "along c", "isotope": "191Ir", "quadrupole_coupling_size_MHz": 187, "highest_NQR_line_MHz": 95.6}, "Ga1": {"Vzz_1e21_V_per_m2": 2.45, "asymmetry": 0.0, "isotope": "69Ga", "quadrupole_coupling_size_MHz": 10.1, "highest_NQR_line_MHz": 5.06}, "Ga2": {"Vzz_1e21_V_per_m2": 4.31, "asymmetry": 0.38, "isotope": "69Ga", "quadrupole_coupling_size_MHz": 17.8, "highest_NQR_line_MHz": 9.12}, "Ga3": {"Vzz_1e21_V_per_m2": -5.07, "asymmetry": 0.92, "isotope": "69Ga", "quadrupole_coupling_size_MHz": 21.0, "highest_NQR_line_MHz": 11.9}}}, "ground_state": {"method": "r²SCAN", "program": "dft", "energy_above_hull_meV_per_atom": 100, "magnetic_order": "none"}, "notes_on_the_results": {"notes": ["By Löwdin's projections in the DFT code, Ir's d orbitals hold 8.09 electrons, and dxy + dx²−y² − (dxz + dyz)/2 − dz² is +0.05, with z along the axis of Vzz. These counts move charge from anions to cations, so they compare only between sites with like neighbours, and to about 0.03 electron. A positive imbalance makes Vzz more positive, but uneven p orbitals, which aren't counted, often outweigh it.", "The gradient at Ir is less sure than the known error says.", "At La1, La2, Ga1, Ga2 and Ga3, a coarser mesh of k-points may change the gradient by up to a quarter, or by 0.04 × 10²¹ V/m² where it is small.", "Where the asymmetry is near 1, Vzz's sign and axis say little.", "The remaining notes are on the crystal's structure and ground state.", "Started from a learned potential's guess instead, DFT relaxes the crystal into another form, with space group Immm and 19.73 Å³ per atom, which is 6 meV per atom lower, and which the energy above the hull doesn't count."]}, "run_times": {"this_property": ["r²SCAN single point with electric field gradients (14 atoms, 675 k-points): 86 s on 4 vCPUs (Intel Xeon).", "r²SCAN single point with electric field gradients on a coarser k-mesh as a check (14 atoms, 324 k-points): 91 s on 4 vCPUs (Intel Xeon).", "r²SCAN single point (14 atoms, 324 k-points): 36 s on 16 vCPUs (Intel Xeon).", "Together these used 21 vCPU-minutes."]}}